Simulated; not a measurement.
{"formula": "La2Pt3CuZn4", "space_group": "P-4m2", "property": "orbital make-up of the electronic states", "method": {"name": "r²SCAN, with Löwdin's projections of the states", "program": "our DFT code", "known_error": "In our tests on 61 crystals, our DFT code and VASP agreed within 0.05 eV on a centre and 1 point on a share nine times in ten, but another choice of orbitals often changes a share by 10 to 60% of itself, and typically moves a centre by 0.1 eV, or by 0.3 for an early metal's d and 0.7 for a metal's p."}, "notes": ["Our DFT code projects the states on free atoms' orbitals, made orthogonal by Löwdin's method, and our own script averages over energy, so counts and shares are approximate.", "A shell's centre is the mean energy of the middle 80% of its filled states, over all its element's atoms, and its marks are the means around their 10% and 90% points. Its count includes its share of the bonds, so a formally empty shell has one too.", "In our tests against measurement (in arXiv:1505.05245 and arXiv:2007.11150), r²SCAN put the d states of Zn and Cd 1.6 to 3.2 eV too high.", "Energies are from the Fermi level, and states are counted down to −12 eV, or −17 for La 5d and Zn 3d. A shell may have gaps between its marks, so its centre is a mean and needn't be a level. Weight in a distant band can pull a mark far out, and the centre too.", "Densities of states are of both spins, and are converged to about 5%, except beside narrow peaks and in dips. Those at the Fermi level are averaged over about 0.1 eV, so beside a steep edge they take in its tail.", "The d shell of La is wide enough to take in part of the neighbours' states, so its weight in the filled states and at the Fermi level can be too high.", "The f shell of La is empty in the free atom, so its count is mixed in from other states, and its weight in the filled states and at the Fermi level depends much on the projection.", "These states are calculated without spin–orbit coupling, which would split Pt 5d."], "caution": "Some of these results are doubtful; see the notes after them.", "values": {"filled_shells": {"La 5d": {"electrons_per_atom": 2.3, "centre_eV": -2.8, "lower_mark_eV": -6.3, "upper_mark_eV": -0.3}, "La 4f": {"electrons_per_atom": 0.2, "centre_eV": -2.19, "lower_mark_eV": -4.9, "upper_mark_eV": -0.2}, "Pt 5d": {"electrons_per_atom": 9.2, "centre_eV": -3.39, "lower_mark_eV": -5.2, "upper_mark_eV": -2.2}, "Cu 3d": {"electrons_per_atom": 9.8, "centre_eV": -2.98, "lower_mark_eV": -4.0, "upper_mark_eV": -2.3}, "Zn 3d": {"electrons_per_atom": 10.0, "centre_eV": -7.42, "lower_mark_eV": -7.7, "upper_mark_eV": -6.9}}, "states_at_the_fermi_level_per_eV_per_atom": 0.49, "mean_states_per_eV_per_atom_in_ranges_from_the_fermi_level": {"−1.5 to 0 eV": 0.36, "−0.3 to 0 eV": 0.47, "0 to 0.3 eV": 0.57, "0 to 1.5 eV": 0.63}, "shares_at_the_fermi_level_percent": {"La 5d": 35, "Pt 5d": 14, "La 4f": 5, "Cu 3d": 2, "Zn 3d": 1, "the rest": 44}, "states_at_the_fermi_level_per_eV_per_atom_of_its_element": {"La 5d": 0.86, "La 4f": 0.11, "Pt 5d": 0.22, "Cu 3d": 0.1, "Zn 3d": 0.01}}, "structure": {"cell": {"a": 4.188, "c": 10.84}, "sites": [["La", "2g", 0, 0.5, 0.2474], ["Pt", "1a", 0, 0, 0], ["Pt", "2g", 0, 0.5, 0.6401], ["Cu", "1b", 0.5, 0.5, 0], ["Zn", "1c", 0.5, 0.5, 0.5], ["Zn", "1d", 0, 0, 0.5], ["Zn", "2g", 0, 0.5, 0.8752]], "relaxed_in": "r²SCAN", "starting_structure": "a calculated one from the Alexandria database"}, "ground_state": {"method": "r²SCAN", "program": "our DFT code", "energy_above_hull_meV_per_atom": 52, "magnetic_order": "none"}, "notes_on_the_results": {"notes": ["Within 1.5 eV of the Fermi level the density of states, per eV and atom and averaged over about 0.1 eV, is highest (0.77) at +0.70 eV. Within 1.5 eV of the Fermi level it is lowest (0.22) at −0.95 eV.", "The rest of the states lies in shells that aren't named, such as most elements' outer s, or in no orbital, as between the atoms. At the Fermi level it is so large that the named shells are a poor description. Most metals' empty p shells aren't projected on, so their neighbours' counts and shares take in part of that weight."]}, "run_times": {"this_property": ["Our DFT code, r²SCAN single point with density of states (10 atoms, 324 k-points, 1,536-point k-mesh for the density of states): 33 s on 16 vCPUs (AMD EPYC)."]}}